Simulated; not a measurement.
{"material": "amorphous Y₀.₈Mg₀.₂O₁.₄ on GaN", "family": "amorphous insulators on GaN and silicon carbide", "design": {"channel": "GaN", "host": "Y", "guest": "Mg", "share": 0.2, "nitrogen": 0}, "what": "one periodic stack of amorphous Y₀.₈Mg₀.₂O₁.₄ and GaN(0001), with two interfaces", "formula": "Ga120Mg9Y36H18N120O72", "method": "Quenched from the melt with the learned potential PET-MAD, and partly relaxed in r²SCAN with the channel's inner planes held. The barriers use this stack's line-up, HSE06 edges for the channel, and dielectric-dependent PBE0 edges for the vibrating glass. The channel is two mirrored halves, whose backs are capped with hydrogen and face each other across a gap.", "check_against_measurements": {"summary": "Barriers for holes were compared with 18 photoemission values from three groups, mostly of simple oxides on GaN. A change of insulator within one group's values was 0.63 eV off, against 1.03 eV for predicting no change, but among the metal oxides alone it was hardly better than predicting no change. Barriers for electrons failed the same check (1.6 eV off, no better than no change), and oxynitrides, the interface's own dipole and the other properties are unchecked.", "properties": {"barrier for holes": {"bar": "missed, with an error in a change of 0.63 eV, where 0.5 was allowed and predicting no change gives 1.03", "least_change_taken_as_resolved": "0.65 eV"}}, "failed": {"barrier for electrons": "an error in a change of 1.63 eV, against a bar of 0.50 and 1.60 for predicting no change"}}, "known_limit": "Against 12 measured cases on GaN and SiC, ten of this method's conduction edges were within about 0.8 eV, as often high as low. MgO's was about 3 eV too low, and that of an oxide of Al and Ti 1.5 eV too high. So a change in the barrier for electrons between insulators was no better than predicting none.", "caveats": ["By our own rule, a cell is partly crystallised if its cations' strongest Bragg peak is over half a perfect crystal's. Glassy ones have 0.15 to 0.4 of it, and some lie between.", "The hybrid's gaps of these glasses can miss those of real films by about 2 eV either way. Silica's is 9.9 eV against a measured 8.9 (Afanas'ev and Stesmans, 2000), and MgO's barriers on GaN are 2.3 eV for holes and 0.1 for electrons, against a measured 1.2 and 2.8 (Supardan and colleagues, 2019)."], "quench_ps": 13.8, "partly_crystallised": false, "strongest_bragg_peak_of_the_cations": 0.329, "barriers_ev": {"electrons": 2.396, "holes": 0.261}, "r2scan_gap_at_one_k_point_ev": 1.847, "largest_force_left_ev_angstrom": 0.502, "structure_from_learned_potential": {"lattice_angstrom": [[9.567, 5.524, 0.0], [-9.567, 5.524, 0.0], [0.0, 0.0, 47.701]], "sites_fractional": [["Ga", 0.0077, 0.5061, 0.587], ["Ga", 0.1653, 0.8314, 0.5902], ["Ga", 0.0026, 0.9978, 0.5884], ["Ga", 0.1658, 0.3336, 0.5898], ["Ga", 0.3377, 0.6664, 0.5914], ["Ga", 0.3386, 0.1685, 0.5872], ["Ga", 0.4994, 0.497, 0.5885], ["Ga", 0.6717, 0.8415, 0.5772], ["Ga", 0.4978, 0.0026, 0.589], ["Ga", 0.6724, 0.3357, 0.5898], ["Ga", 0.8318, 0.671, 0.5888], ["Ga", 0.8378, 0.1777, 0.5892], ["N", 0.1774, 0.6738, 0.575], ["N", 0.3307, 0.9975, 0.5748], ["N", 0.168, 0.1669, 0.5753], ["N", 0.3336, 0.4996, 0.5758], ["N", 0.5003, 0.8358, 0.575], ["N", 0.5074, 0.3371, 0.5744], ["N", 0.6637, 0.6681, 0.5739], ["N", 0.8397, 0.0094, 0.5746], ["N", 0.6676, 0.1672, 0.5753], ["N", 0.8367, 0.5058, 0.5754], ["N", 0.0002, 0.8318, 0.5748], ["N", 0.0033, 0.3355, 0.5741], ["Ga", 0.1684, 0.6683, 0.5343], ["Ga", 0.332, 0.9991, 0.534], ["Ga", 0.1674, 0.1674, 0.5342], ["Ga", 0.3327, 0.4999, 0.5346], ["Ga", 0.4959, 0.8331, 0.533], ["Ga", 0.5014, 0.3335, 0.5338], ["Ga", 0.6662, 0.6636, 0.5325], ["Ga", 0.8379, 0.0051, 0.5326], ["Ga", 0.6668, 0.167, 0.5343], ["Ga", 0.8336, 0.5002, 0.5343], ["Ga", 0.0007, 0.8329, 0.534], ["Ga", 0.0011, 0.3338, 0.5337], ["N", 0.0, 0.5, 0.5203], ["N", 0.1667, 0.8333, 0.5203], ["N", 0.0, 0.0, 0.5203], ["N", 0.1667, 0.3333, 0.5203], ["N", 0.3333, 0.6667, 0.5203], ["N", 0.3333, 0.1667, 0.5203], ["N", 0.5, 0.5, 0.5203], ["N", 0.6667, 0.8333, 0.5203], ["N", 0.5, 0.0, 0.5203], ["N", 0.6667, 0.3333, 0.5203], ["N", 0.8333, 0.6667, 0.5203], ["N", 0.8333, 0.1667, 0.5203], ["Ga", 0.0, 0.5, 0.4793], ["Ga", 0.1667, 0.8333, 0.4793], ["Ga", 0.0, 0.0, 0.4793], ["Ga", 0.1667, 0.3333, 0.4793], ["Ga", 0.3333, 0.6667, 0.4793], ["Ga", 0.3333, 0.1667, 0.4793], ["Ga", 0.5, 0.5, 0.4793], ["Ga", 0.6667, 0.8333, 0.4793], ["Ga", 0.5, 0.0, 0.4793], ["Ga", 0.6667, 0.3333, 0.4793], ["Ga", 0.8333, 0.6667, 0.4793], ["Ga", 0.8333, 0.1667, 0.4793], ["N", 0.1667, 0.6667, 0.4659], ["N", 0.3333, 1.0, 0.4659], ["N", 0.1667, 0.1667, 0.4659], ["N", 0.3333, 0.5, 0.4659], ["N", 0.5, 0.8333, 0.4659], ["N", 0.5, 0.3333, 0.4659], ["N", 0.6667, 0.6667, 0.4659], ["N", 0.8333, 1.0, 0.4659], ["N", 0.6667, 0.1667, 0.4659], ["N", 0.8333, 0.5, 0.4659], ["N", 0.0, 0.8333, 0.4659], ["N", 1.0, 0.3333, 0.4659], ["Ga", 0.1667, 0.6667, 0.4249], ["Ga", 0.3333, 1.0, 0.4249], ["Ga", 0.1667, 0.1667, 0.4249], ["Ga", 0.3333, 0.5, 0.4249], ["Ga", 0.5, 0.8333, 0.4249], ["Ga", 0.5, 0.3333, 0.4249], ["Ga", 0.6667, 0.6667, 0.4249], ["Ga", 0.8333, 1.0, 0.4249], ["Ga", 0.6667, 0.1667, 0.4249], ["Ga", 0.8333, 0.5, 0.4249], ["Ga", 0.0, 0.8333, 0.4249], ["Ga", 1.0, 0.3333, 0.4249], ["N", 0.0, 0.5, 0.4114], ["N", 0.1667, 0.8333, 0.4114], ["N", 0.0, 0.0, 0.4114], ["N", 0.1667, 0.3333, 0.4114], ["N", 0.3333, 0.6667, 0.4114], ["N", 0.3333, 0.1667, 0.4114], ["N", 0.5, 0.5, 0.4114], ["N", 0.6667, 0.8333, 0.4114], ["N", 0.5, 0.0, 0.4114], ["N", 0.6667, 0.3333, 0.4114], ["N", 0.8333, 0.6667, 0.4114], ["N", 0.8333, 0.1667, 0.4114], ["Ga", 0.0, 0.5, 0.3704], ["Ga", 0.1667, 0.8333, 0.3704], ["Ga", 0.0, 0.0, 0.3704], ["Ga", 0.1667, 0.3333, 0.3704], ["Ga", 0.3333, 0.6667, 0.3704], ["Ga", 0.3333, 0.1667, 0.3704], ["Ga", 0.5, 0.5, 0.3704], ["Ga", 0.6667, 0.8333, 0.3704], ["Ga", 0.5, 0.0, 0.3704], ["Ga", 0.6667, 0.3333, 0.3704], ["Ga", 0.8333, 0.6667, 0.3704], ["Ga", 0.8333, 0.1667, 0.3704], ["N", 0.1667, 0.6667, 0.357], ["N", 0.3333, 1.0, 0.357], ["N", 0.1667, 0.1667, 0.357], ["N", 0.3333, 0.5, 0.357], ["N", 0.5, 0.8333, 0.357], ["N", 0.5, 0.3333, 0.357], ["N", 0.6667, 0.6667, 0.357], ["N", 0.8333, 1.0, 0.357], ["N", 0.6667, 0.1667, 0.357], ["N", 0.8333, 0.5, 0.357], ["N", 0.0, 0.8333, 0.357], ["N", 1.0, 0.3333, 0.357], ["H", 0.3333, 1.0, 0.3356], ["H", 0.1667, 0.1667, 0.3356], ["H", 0.3333, 0.5, 0.3356], ["H", 0.5, 0.8333, 0.3356], ["H", 0.6667, 0.6667, 0.3356], ["H", 0.6667, 0.1667, 0.3356], ["H", 0.8333, 0.5, 0.3356], ["H", 0.0, 0.8333, 0.3356], ["H", 1.0, 0.3333, 0.3356], ["Ga", 0.9942, 0.4929, 0.0007], ["Ga", 0.1614, 0.8286, 0.9983], ["Ga", 0.9991, 0.9986, 0.0066], ["Ga", 0.1648, 0.3349, 0.9974], ["Ga", 0.3264, 0.6701, 0.999], ["Ga", 0.3375, 0.1637, 0.998], ["Ga", 0.4954, 0.5037, 0.997], ["Ga", 0.6652, 0.8281, 0.9983], ["Ga", 0.4968, 0.9969, 0.0076], ["Ga", 0.6648, 0.3358, 0.0068], ["Ga", 0.8303, 0.6633, 0.9985], ["Ga", 0.835, 0.1651, 0.9999], ["N", 0.1584, 0.6642, 0.0139], ["N", 0.3289, 0.9955, 0.0138], ["N", 0.1703, 0.1669, 0.0117], ["N", 0.3304, 0.5023, 0.0124], ["N", 0.5008, 0.8323, 0.0136], ["N", 0.4964, 0.3353, 0.0129], ["N", 0.6638, 0.6627, 0.0129], ["N", 0.8302, 0.9961, 0.0139], ["N", 0.6652, 0.1664, 0.0134], ["N", 0.8308, 0.4998, 0.0148], ["N", 0.9968, 0.8305, 0.0136], ["N", 0.9988, 0.3286, 0.0143], ["Ga", 0.1661, 0.6665, 0.0542], ["Ga", 0.3303, 0.9991, 0.0551], ["Ga", 0.1686, 0.1691, 0.0542], ["Ga", 0.3331, 0.5005, 0.0534], ["Ga", 0.4999, 0.8303, 0.055], ["Ga", 0.498, 0.3347, 0.0546], ["Ga", 0.6661, 0.6654, 0.0536], ["Ga", 0.8314, 0.999, 0.055], ["Ga", 0.6683, 0.1672, 0.0559], ["Ga", 0.8352, 0.5021, 0.0554], ["Ga", 0.9996, 0.8311, 0.0548], ["Ga", 0.001, 0.3334, 0.0544], ["N", 0.0, 0.5, 0.0679], ["N", 0.1667, 0.8333, 0.0679], ["N", 0.0, 0.0, 0.0679], ["N", 0.1667, 0.3333, 0.0679], ["N", 0.3333, 0.6667, 0.0679], ["N", 0.3333, 0.1667, 0.0679], ["N", 0.5, 0.5, 0.0679], ["N", 0.6667, 0.8333, 0.0679], ["N", 0.5, 0.0, 0.0679], ["N", 0.6667, 0.3333, 0.0679], ["N", 0.8333, 0.6667, 0.0679], ["N", 0.8333, 0.1667, 0.0679], ["Ga", 0.0, 0.5, 0.1089], ["Ga", 0.1667, 0.8333, 0.1089], ["Ga", 0.0, 0.0, 0.1089], ["Ga", 0.1667, 0.3333, 0.1089], ["Ga", 0.3333, 0.6667, 0.1089], ["Ga", 0.3333, 0.1667, 0.1089], ["Ga", 0.5, 0.5, 0.1089], ["Ga", 0.6667, 0.8333, 0.1089], ["Ga", 0.5, 0.0, 0.1089], ["Ga", 0.6667, 0.3333, 0.1089], ["Ga", 0.8333, 0.6667, 0.1089], ["Ga", 0.8333, 0.1667, 0.1089], ["N", 0.1667, 0.6667, 0.1223], ["N", 0.3333, 1.0, 0.1223], ["N", 0.1667, 0.1667, 0.1223], ["N", 0.3333, 0.5, 0.1223], ["N", 0.5, 0.8333, 0.1223], ["N", 0.5, 0.3333, 0.1223], ["N", 0.6667, 0.6667, 0.1223], ["N", 0.8333, 1.0, 0.1223], ["N", 0.6667, 0.1667, 0.1223], ["N", 0.8333, 0.5, 0.1223], ["N", 0.0, 0.8333, 0.1223], ["N", 1.0, 0.3333, 0.1223], ["Ga", 0.1667, 0.6667, 0.1633], ["Ga", 0.3333, 1.0, 0.1633], ["Ga", 0.1667, 0.1667, 0.1633], ["Ga", 0.3333, 0.5, 0.1633], ["Ga", 0.5, 0.8333, 0.1633], ["Ga", 0.5, 0.3333, 0.1633], ["Ga", 0.6667, 0.6667, 0.1633], ["Ga", 0.8333, 1.0, 0.1633], ["Ga", 0.6667, 0.1667, 0.1633], ["Ga", 0.8333, 0.5, 0.1633], ["Ga", 0.0, 0.8333, 0.1633], ["Ga", 1.0, 0.3333, 0.1633], ["N", 0.0, 0.5, 0.1768], ["N", 0.1667, 0.8333, 0.1768], ["N", 0.0, 0.0, 0.1768], ["N", 0.1667, 0.3333, 0.1768], ["N", 0.3333, 0.6667, 0.1768], ["N", 0.3333, 0.1667, 0.1768], ["N", 0.5, 0.5, 0.1768], ["N", 0.6667, 0.8333, 0.1768], ["N", 0.5, 0.0, 0.1768], ["N", 0.6667, 0.3333, 0.1768], ["N", 0.8333, 0.6667, 0.1768], ["N", 0.8333, 0.1667, 0.1768], ["Ga", 0.0, 0.5, 0.2178], ["Ga", 0.1667, 0.8333, 0.2178], ["Ga", 0.0, 0.0, 0.2178], ["Ga", 0.1667, 0.3333, 0.2178], ["Ga", 0.3333, 0.6667, 0.2178], ["Ga", 0.3333, 0.1667, 0.2178], ["Ga", 0.5, 0.5, 0.2178], ["Ga", 0.6667, 0.8333, 0.2178], ["Ga", 0.5, 0.0, 0.2178], ["Ga", 0.6667, 0.3333, 0.2178], ["Ga", 0.8333, 0.6667, 0.2178], ["Ga", 0.8333, 0.1667, 0.2178], ["N", 0.1667, 0.6667, 0.2312], ["N", 0.3333, 1.0, 0.2312], ["N", 0.1667, 0.1667, 0.2312], ["N", 0.3333, 0.5, 0.2312], ["N", 0.5, 0.8333, 0.2312], ["N", 0.5, 0.3333, 0.2312], ["N", 0.6667, 0.6667, 0.2312], ["N", 0.8333, 1.0, 0.2312], ["N", 0.6667, 0.1667, 0.2312], ["N", 0.8333, 0.5, 0.2312], ["N", 0.0, 0.8333, 0.2312], ["N", 1.0, 0.3333, 0.2312], ["H", 0.3333, 1.0, 0.2526], ["H", 0.1667, 0.1667, 0.2526], ["H", 0.3333, 0.5, 0.2526], ["H", 0.5, 0.8333, 0.2526], ["H", 0.6667, 0.6667, 0.2526], ["H", 0.6667, 0.1667, 0.2526], ["H", 0.8333, 0.5, 0.2526], ["H", 0.0, 0.8333, 0.2526], ["H", 1.0, 0.3333, 0.2526], ["Y", 0.2979, 0.543, 0.9355], ["Y", 0.7196, 0.6597, 0.8173], ["O", 0.8077, 0.8756, 0.9112], ["Y", 0.6023, 0.7349, 0.6408], ["O", 0.2804, 0.5432, 0.7639], ["O", 0.0336, 0.1321, 0.8576], ["O", 0.7712, 0.3097, 0.6823], ["O", 0.8929, 0.6391, 0.9031], ["Y", 0.3204, 0.0013, 0.6542], ["Y", 0.2816, 0.598, 0.8143], ["O", 0.9127, 0.5956, 0.6655], ["O", 0.7907, 0.688, 0.6259], ["O", 0.573, 0.2152, 0.7474], ["O", 0.492, 0.0931, 0.6847], ["O", 0.5856, 0.9, 0.7732], ["O", 0.5121, 0.5005, 0.6276], ["Y", 0.6123, 0.9363, 0.8182], ["O", 0.8549, 0.2025, 0.6283], ["O", 0.6413, 0.4315, 0.8101], ["O", 0.573, 0.466, 0.9052], ["Mg", 0.0457, 0.7612, 0.8755], ["O", 0.8035, 0.8961, 0.8207], ["O", 0.3116, 0.8881, 0.746], ["Y", 0.4157, 0.8222, 0.8809], ["Y", 0.7198, 0.9916, 0.9309], ["O", 0.9985, 0.653, 0.7325], ["O", 0.3984, 0.3376, 0.8475], ["O", 0.6737, 0.6612, 0.8618], ["O", 0.0936, 0.4811, 0.9158], ["O", 0.6587, 0.9668, 0.8661], ["Y", 0.5201, 0.6927, 0.7611], ["O", 0.1146, 0.9223, 0.8489], ["Y", 0.1766, 0.6611, 0.7496], ["O", 0.9723, 0.9703, 0.6262], ["Y", 0.3331, 0.0872, 0.761], ["Mg", 0.1108, 0.0886, 0.7052], ["O", 0.3995, 0.8036, 0.8353], ["O", 0.5319, 0.0017, 0.9132], ["O", 0.487, 0.9957, 0.6271], ["O", 0.6938, 0.0523, 0.7165], ["O", 0.7224, 0.4786, 0.7185], ["Mg", 0.9004, 0.4022, 0.649], ["O", 0.0494, 0.4556, 0.684], ["O", 0.3142, 0.7032, 0.9623], ["O", 0.1594, 0.3387, 0.9595], ["O", 0.9262, 0.1096, 0.7704], ["Y", 0.7377, 0.4949, 0.8725], ["O", 0.3833, 0.1573, 0.9617], ["Mg", 0.588, 0.2401, 0.8234], ["O", 0.2784, 0.8187, 0.6822], ["Y", 0.0168, 0.0702, 0.8055], ["O", 0.8392, 0.6518, 0.961], ["O", 0.1654, 0.3136, 0.6284], ["O", 0.7046, 0.3395, 0.6279], ["Y", 0.736, 0.1295, 0.7611], ["Y", 0.8298, 0.9213, 0.8676], ["O", 0.2668, 0.3578, 0.9009], ["O", 0.4537, 0.6771, 0.9032], ["Y", 0.2395, 0.1383, 0.8641], ["Y", 0.3948, 0.3089, 0.9289], ["Y", 0.077, 0.3372, 0.881], ["O", 0.9577, 0.4624, 0.964], ["O", 0.6814, 0.6843, 0.6768], ["Y", 0.9422, 0.8021, 0.7456], ["Y", 0.7106, 0.4434, 0.7642], ["O", 0.8279, 0.1489, 0.9627], ["O", 0.3783, 0.6758, 0.6297], ["O", 0.9634, 0.8902, 0.7013], ["O", 0.1494, 0.823, 0.6295], ["O", 0.6787, 0.1465, 0.8053], ["O", 0.4818, 0.5009, 0.9584], ["O", 0.3963, 0.1646, 0.8025], ["O", 0.0456, 0.5143, 0.6235], ["Y", 0.1877, 0.6347, 0.6563], ["O", 0.7264, 0.7533, 0.7388], ["Y", 0.4423, 0.5221, 0.8713], ["Y", 0.1154, 0.302, 0.7554], ["O", 0.5024, 0.3748, 0.6831], ["Y", 0.3375, 0.3123, 0.6508], ["Mg", 0.9089, 0.5162, 0.7028], ["O", 0.2115, 0.7964, 0.9006], ["Y", 0.9688, 0.809, 0.6565], ["O", 0.1468, 0.6621, 0.794], ["Mg", 0.6002, 0.2715, 0.7059], ["Y", 0.6892, 0.4927, 0.654], ["Y", 0.0567, 0.7749, 0.8111], ["Mg", 0.6877, 0.1443, 0.8837], ["O", 0.9696, 0.1423, 0.6959], ["O", 0.2185, 0.1819, 0.7384], ["O", 0.9092, 0.6479, 0.844], ["Y", 0.329, 0.9714, 0.9317], ["O", 0.5313, 0.4797, 0.7593], ["Y", 0.7015, 0.6682, 0.931], ["O", 0.4968, 0.6162, 0.8091], ["O", 0.1825, 0.2935, 0.7981], ["O", 0.1533, 0.8409, 0.9606], ["Y", 0.7611, 0.9043, 0.7035], ["Mg", 0.9704, 0.3165, 0.9419], ["Y", 0.4111, 0.371, 0.802], ["O", 0.3105, 0.1141, 0.9043], ["O", 0.861, 0.6669, 0.7836], ["Y", 0.4543, 0.9118, 0.7124], ["O", 0.9304, 0.3387, 0.7436], ["O", 0.236, 0.5079, 0.8552], ["Y", 0.5726, 0.5486, 0.7134], ["O", 0.4878, 0.7266, 0.7156], ["O", 0.6646, 0.8191, 0.9608], ["O", 0.7135, 0.9451, 0.6595], ["O", 0.092, 0.9457, 0.7808], ["O", 0.3718, 0.1806, 0.6246], ["Mg", 0.9033, 0.2705, 0.7046], ["Y", 0.0296, 0.6402, 0.9357], ["Y", 0.9887, 0.1386, 0.6501], ["O", 0.1888, 0.1032, 0.6685], ["O", 0.8649, 0.1982, 0.9051], ["O", 0.662, 0.2757, 0.8627], ["Y", 0.659, 0.1151, 0.6549]]}, "structure_after_r2scan": {"lattice_angstrom": [[9.567, 5.524, 0.0], [-9.567, 5.524, 0.0], [0.0, 0.0, 47.701]], "sites_fractional": [["Ga", 0.0071, 0.5035, 0.5879], ["Ga", 0.1658, 0.8294, 0.5902], ["Ga", 0.0043, 0.9974, 0.5872], ["Ga", 0.1634, 0.3295, 0.5893], ["Ga", 0.335, 0.6634, 0.5916], ["Ga", 0.3386, 0.1652, 0.5864], ["Ga", 0.4965, 0.4934, 0.5883], ["Ga", 0.6713, 0.8387, 0.5778], ["Ga", 0.5029, 0.0018, 0.5905], ["Ga", 0.6696, 0.3352, 0.589], ["Ga", 0.8302, 0.6693, 0.5896], ["Ga", 0.8344, 0.1735, 0.5895], ["N", 0.175, 0.67, 0.5753], ["N", 0.3336, 0.9942, 0.5752], ["N", 0.1695, 0.1655, 0.5744], ["N", 0.3313, 0.4971, 0.5757], ["N", 0.4999, 0.8331, 0.5752], ["N", 0.5053, 0.3353, 0.5738], ["N", 0.6625, 0.6651, 0.5739], ["N", 0.8387, 0.0072, 0.5745], ["N", 0.667, 0.1669, 0.5752], ["N", 0.8375, 0.5056, 0.5754], ["N", 0.0001, 0.8289, 0.5747], ["N", 0.0008, 0.3327, 0.5743], ["Ga", 0.168, 0.6676, 0.5346], ["Ga", 0.3328, 0.9984, 0.5345], ["Ga", 0.1677, 0.1675, 0.5339], ["Ga", 0.3324, 0.4996, 0.5347], ["Ga", 0.496, 0.8331, 0.5336], ["Ga", 0.5012, 0.3336, 0.5336], ["Ga", 0.6662, 0.6633, 0.5328], ["Ga", 0.8374, 0.0048, 0.5329], ["Ga", 0.6665, 0.1668, 0.5345], ["Ga", 0.8341, 0.5007, 0.5346], ["Ga", 0.0006, 0.832, 0.5342], ["Ga", 0.0006, 0.3335, 0.534], ["N", 0.0, 0.5, 0.5203], ["N", 0.1667, 0.8333, 0.5203], ["N", 0.0, 0.0, 0.5203], ["N", 0.1667, 0.3333, 0.5203], ["N", 0.3333, 0.6667, 0.5203], ["N", 0.3333, 0.1667, 0.5203], ["N", 0.5, 0.5, 0.5203], ["N", 0.6667, 0.8333, 0.5203], ["N", 0.5, 0.0, 0.5203], ["N", 0.6667, 0.3333, 0.5203], ["N", 0.8333, 0.6667, 0.5203], ["N", 0.8333, 0.1667, 0.5203], ["Ga", 0.0, 0.5, 0.4793], ["Ga", 0.1667, 0.8333, 0.4793], ["Ga", 0.0, 0.0, 0.4793], ["Ga", 0.1667, 0.3333, 0.4793], ["Ga", 0.3333, 0.6667, 0.4793], ["Ga", 0.3333, 0.1667, 0.4793], ["Ga", 0.5, 0.5, 0.4793], ["Ga", 0.6667, 0.8333, 0.4793], ["Ga", 0.5, 0.0, 0.4793], ["Ga", 0.6667, 0.3333, 0.4793], ["Ga", 0.8333, 0.6667, 0.4793], ["Ga", 0.8333, 0.1667, 0.4793], ["N", 0.1667, 0.6667, 0.4659], ["N", 0.3333, 1.0, 0.4659], ["N", 0.1667, 0.1667, 0.4659], ["N", 0.3333, 0.5, 0.4659], ["N", 0.5, 0.8333, 0.4659], ["N", 0.5, 0.3333, 0.4659], ["N", 0.6667, 0.6667, 0.4659], ["N", 0.8333, 1.0, 0.4659], ["N", 0.6667, 0.1667, 0.4659], ["N", 0.8333, 0.5, 0.4659], ["N", 0.0, 0.8333, 0.4659], ["N", 1.0, 0.3333, 0.4659], ["Ga", 0.1667, 0.6667, 0.4249], ["Ga", 0.3333, 1.0, 0.4249], ["Ga", 0.1667, 0.1667, 0.4249], ["Ga", 0.3333, 0.5, 0.4249], ["Ga", 0.5, 0.8333, 0.4249], ["Ga", 0.5, 0.3333, 0.4249], ["Ga", 0.6667, 0.6667, 0.4249], ["Ga", 0.8333, 1.0, 0.4249], ["Ga", 0.6667, 0.1667, 0.4249], ["Ga", 0.8333, 0.5, 0.4249], ["Ga", 0.0, 0.8333, 0.4249], ["Ga", 1.0, 0.3333, 0.4249], ["N", 0.0, 0.5, 0.4114], ["N", 0.1667, 0.8333, 0.4114], ["N", 0.0, 0.0, 0.4114], ["N", 0.1667, 0.3333, 0.4114], ["N", 0.3333, 0.6667, 0.4114], ["N", 0.3333, 0.1667, 0.4114], ["N", 0.5, 0.5, 0.4114], ["N", 0.6667, 0.8333, 0.4114], ["N", 0.5, 0.0, 0.4114], ["N", 0.6667, 0.3333, 0.4114], ["N", 0.8333, 0.6667, 0.4114], ["N", 0.8333, 0.1667, 0.4114], ["Ga", 0.0, 0.5, 0.3704], ["Ga", 0.1667, 0.8333, 0.3704], ["Ga", 0.0, 0.0, 0.3704], ["Ga", 0.1667, 0.3333, 0.3704], ["Ga", 0.3333, 0.6667, 0.3704], ["Ga", 0.3333, 0.1667, 0.3704], ["Ga", 0.5, 0.5, 0.3704], ["Ga", 0.6667, 0.8333, 0.3704], ["Ga", 0.5, 0.0, 0.3704], ["Ga", 0.6667, 0.3333, 0.3704], ["Ga", 0.8333, 0.6667, 0.3704], ["Ga", 0.8333, 0.1667, 0.3704], ["N", 0.1667, 0.6667, 0.357], ["N", 0.3333, 1.0, 0.357], ["N", 0.1667, 0.1667, 0.357], ["N", 0.3333, 0.5, 0.357], ["N", 0.5, 0.8333, 0.357], ["N", 0.5, 0.3333, 0.357], ["N", 0.6667, 0.6667, 0.357], ["N", 0.8333, 1.0, 0.357], ["N", 0.6667, 0.1667, 0.357], ["N", 0.8333, 0.5, 0.357], ["N", 0.0, 0.8333, 0.357], ["N", 1.0, 0.3333, 0.357], ["H", 0.3333, 1.0, 0.3356], ["H", 0.1667, 0.1667, 0.3356], ["H", 0.3333, 0.5, 0.3356], ["H", 0.5, 0.8333, 0.3356], ["H", 0.6667, 0.6667, 0.3356], ["H", 0.6667, 0.1667, 0.3356], ["H", 0.8333, 0.5, 0.3356], ["H", 0.0, 0.8333, 0.3356], ["H", 1.0, 0.3333, 0.3356], ["Ga", 0.9946, 0.4933, 0.0006], ["Ga", 0.1612, 0.8282, 0.998], ["Ga", 0.9994, 0.9986, 0.006], ["Ga", 0.1651, 0.3351, 0.9974], ["Ga", 0.3264, 0.6693, 0.9985], ["Ga", 0.3379, 0.163, 0.9975], ["Ga", 0.4948, 0.5034, 0.9962], ["Ga", 0.6649, 0.827, 0.9981], ["Ga", 0.4966, 0.9967, 0.0069], ["Ga", 0.6657, 0.3364, 0.0059], ["Ga", 0.8299, 0.6634, 0.9981], ["Ga", 0.8345, 0.165, 0.9989], ["N", 0.1591, 0.6643, 0.0139], ["N", 0.3289, 0.9952, 0.0137], ["N", 0.1707, 0.1667, 0.0117], ["N", 0.3307, 0.5023, 0.0124], ["N", 0.5006, 0.832, 0.0135], ["N", 0.497, 0.3351, 0.0125], ["N", 0.6632, 0.6619, 0.0127], ["N", 0.8305, 0.9967, 0.0134], ["N", 0.6655, 0.1667, 0.0132], ["N", 0.8311, 0.5002, 0.0148], ["N", 0.9968, 0.8306, 0.0135], ["N", 0.9978, 0.3275, 0.0141], ["Ga", 0.166, 0.6664, 0.054], ["Ga", 0.3304, 0.999, 0.0548], ["Ga", 0.1687, 0.1691, 0.0539], ["Ga", 0.3332, 0.5005, 0.0531], ["Ga", 0.4999, 0.8304, 0.0547], ["Ga", 0.4981, 0.3349, 0.0541], ["Ga", 0.6659, 0.6651, 0.0533], ["Ga", 0.8314, 0.9991, 0.0546], ["Ga", 0.6683, 0.1673, 0.0555], ["Ga", 0.835, 0.5021, 0.0551], ["Ga", 0.9994, 0.8311, 0.0545], ["Ga", 0.0008, 0.3331, 0.0541], ["N", 0.0, 0.5, 0.0679], ["N", 0.1667, 0.8333, 0.0679], ["N", 0.0, 0.0, 0.0679], ["N", 0.1667, 0.3333, 0.0679], ["N", 0.3333, 0.6667, 0.0679], ["N", 0.3333, 0.1667, 0.0679], ["N", 0.5, 0.5, 0.0679], ["N", 0.6667, 0.8333, 0.0679], ["N", 0.5, 0.0, 0.0679], ["N", 0.6667, 0.3333, 0.0679], ["N", 0.8333, 0.6667, 0.0679], ["N", 0.8333, 0.1667, 0.0679], ["Ga", 0.0, 0.5, 0.1089], ["Ga", 0.1667, 0.8333, 0.1089], ["Ga", 0.0, 0.0, 0.1089], ["Ga", 0.1667, 0.3333, 0.1089], ["Ga", 0.3333, 0.6667, 0.1089], ["Ga", 0.3333, 0.1667, 0.1089], ["Ga", 0.5, 0.5, 0.1089], ["Ga", 0.6667, 0.8333, 0.1089], ["Ga", 0.5, 0.0, 0.1089], ["Ga", 0.6667, 0.3333, 0.1089], ["Ga", 0.8333, 0.6667, 0.1089], ["Ga", 0.8333, 0.1667, 0.1089], ["N", 0.1667, 0.6667, 0.1223], ["N", 0.3333, 1.0, 0.1223], ["N", 0.1667, 0.1667, 0.1223], ["N", 0.3333, 0.5, 0.1223], ["N", 0.5, 0.8333, 0.1223], ["N", 0.5, 0.3333, 0.1223], ["N", 0.6667, 0.6667, 0.1223], ["N", 0.8333, 1.0, 0.1223], ["N", 0.6667, 0.1667, 0.1223], ["N", 0.8333, 0.5, 0.1223], ["N", 0.0, 0.8333, 0.1223], ["N", 1.0, 0.3333, 0.1223], ["Ga", 0.1667, 0.6667, 0.1633], ["Ga", 0.3333, 1.0, 0.1633], ["Ga", 0.1667, 0.1667, 0.1633], ["Ga", 0.3333, 0.5, 0.1633], ["Ga", 0.5, 0.8333, 0.1633], ["Ga", 0.5, 0.3333, 0.1633], ["Ga", 0.6667, 0.6667, 0.1633], ["Ga", 0.8333, 1.0, 0.1633], ["Ga", 0.6667, 0.1667, 0.1633], ["Ga", 0.8333, 0.5, 0.1633], ["Ga", 0.0, 0.8333, 0.1633], ["Ga", 1.0, 0.3333, 0.1633], ["N", 0.0, 0.5, 0.1768], ["N", 0.1667, 0.8333, 0.1768], ["N", 0.0, 0.0, 0.1768], ["N", 0.1667, 0.3333, 0.1768], ["N", 0.3333, 0.6667, 0.1768], ["N", 0.3333, 0.1667, 0.1768], ["N", 0.5, 0.5, 0.1768], ["N", 0.6667, 0.8333, 0.1768], ["N", 0.5, 0.0, 0.1768], ["N", 0.6667, 0.3333, 0.1768], ["N", 0.8333, 0.6667, 0.1768], ["N", 0.8333, 0.1667, 0.1768], ["Ga", 0.0, 0.5, 0.2178], ["Ga", 0.1667, 0.8333, 0.2178], ["Ga", 0.0, 0.0, 0.2178], ["Ga", 0.1667, 0.3333, 0.2178], ["Ga", 0.3333, 0.6667, 0.2178], ["Ga", 0.3333, 0.1667, 0.2178], ["Ga", 0.5, 0.5, 0.2178], ["Ga", 0.6667, 0.8333, 0.2178], ["Ga", 0.5, 0.0, 0.2178], ["Ga", 0.6667, 0.3333, 0.2178], ["Ga", 0.8333, 0.6667, 0.2178], ["Ga", 0.8333, 0.1667, 0.2178], ["N", 0.1667, 0.6667, 0.2312], ["N", 0.3333, 1.0, 0.2312], ["N", 0.1667, 0.1667, 0.2312], ["N", 0.3333, 0.5, 0.2312], ["N", 0.5, 0.8333, 0.2312], ["N", 0.5, 0.3333, 0.2312], ["N", 0.6667, 0.6667, 0.2312], ["N", 0.8333, 1.0, 0.2312], ["N", 0.6667, 0.1667, 0.2312], ["N", 0.8333, 0.5, 0.2312], ["N", 0.0, 0.8333, 0.2312], ["N", 1.0, 0.3333, 0.2312], ["H", 0.3333, 1.0, 0.2526], ["H", 0.1667, 0.1667, 0.2526], ["H", 0.3333, 0.5, 0.2526], ["H", 0.5, 0.8333, 0.2526], ["H", 0.6667, 0.6667, 0.2526], ["H", 0.6667, 0.1667, 0.2526], ["H", 0.8333, 0.5, 0.2526], ["H", 0.0, 0.8333, 0.2526], ["H", 1.0, 0.3333, 0.2526], ["Y", 0.2945, 0.5426, 0.9337], ["Y", 0.7255, 0.6751, 0.8201], ["O", 0.7926, 0.8714, 0.9098], ["Y", 0.59, 0.724, 0.6405], ["O", 0.2757, 0.5308, 0.7618], ["O", 0.0502, 0.1273, 0.8566], ["O", 0.7999, 0.3058, 0.6816], ["O", 0.8869, 0.6393, 0.9037], ["Y", 0.3383, 0.9994, 0.6535], ["Y", 0.2646, 0.5744, 0.8111], ["O", 0.9139, 0.6037, 0.6653], ["O", 0.7877, 0.6906, 0.6264], ["O", 0.5569, 0.1574, 0.7439], ["O", 0.5005, 0.0881, 0.685], ["O", 0.5885, 0.8936, 0.7692], ["O", 0.5033, 0.4933, 0.6273], ["Y", 0.5983, 0.9245, 0.815], ["O", 0.8444, 0.1927, 0.6285], ["O", 0.6595, 0.4471, 0.8061], ["O", 0.5743, 0.4629, 0.9055], ["Mg", 0.0411, 0.7614, 0.876], ["O", 0.7996, 0.9074, 0.8231], ["O", 0.2832, 0.8549, 0.7473], ["Y", 0.399, 0.8188, 0.877], ["Y", 0.7048, 0.9831, 0.9306], ["O", 0.9583, 0.6427, 0.7383], ["O", 0.4105, 0.3432, 0.8475], ["O", 0.6646, 0.6536, 0.8632], ["O", 0.0815, 0.4668, 0.9148], ["O", 0.6279, 0.9607, 0.8625], ["Y", 0.5116, 0.6764, 0.7607], ["O", 0.1539, 0.9115, 0.8492], ["Y", 0.1434, 0.6199, 0.7458], ["O", 0.9837, 0.9728, 0.6245], ["Y", 0.3366, 0.0673, 0.7634], ["Mg", 0.1211, 0.0858, 0.703], ["O", 0.3778, 0.7856, 0.8314], ["O", 0.5248, 0.0022, 0.9122], ["O", 0.5125, 0.9953, 0.6285], ["O", 0.6935, 0.029, 0.7112], ["O", 0.7047, 0.4575, 0.7153], ["Mg", 0.8732, 0.3814, 0.6438], ["O", 0.0802, 0.5178, 0.697], ["O", 0.313, 0.7009, 0.9621], ["O", 0.1551, 0.3371, 0.9598], ["O", 0.9342, 0.0703, 0.7652], ["Y", 0.7333, 0.4942, 0.8718], ["O", 0.3825, 0.1552, 0.9613], ["Mg", 0.6177, 0.2525, 0.8189], ["O", 0.2915, 0.824, 0.6825], ["Y", 0.0166, 0.0628, 0.8054], ["O", 0.8383, 0.6506, 0.9609], ["O", 0.1546, 0.298, 0.6273], ["O", 0.7009, 0.3535, 0.6266], ["Y", 0.7432, 0.1229, 0.7576], ["Y", 0.8263, 0.9592, 0.869], ["O", 0.2716, 0.3674, 0.902], ["O", 0.4385, 0.679, 0.9009], ["Y", 0.2593, 0.1302, 0.8598], ["Y", 0.3956, 0.3079, 0.9279], ["Y", 0.0804, 0.327, 0.8799], ["O", 0.9563, 0.4613, 0.9641], ["O", 0.6459, 0.6574, 0.6772], ["Y", 0.9616, 0.8423, 0.7484], ["Y", 0.7423, 0.5152, 0.7616], ["O", 0.8214, 0.1491, 0.9613], ["O", 0.3688, 0.672, 0.6299], ["O", 0.9537, 0.895, 0.7013], ["O", 0.1558, 0.8189, 0.6295], ["O", 0.6922, 0.1395, 0.8023], ["O", 0.4774, 0.4994, 0.9579], ["O", 0.4163, 0.1666, 0.8041], ["O", 0.0401, 0.504, 0.6249], ["Y", 0.1778, 0.6396, 0.658], ["O", 0.7234, 0.7124, 0.7404], ["Y", 0.4378, 0.5216, 0.8705], ["Y", 0.1248, 0.2805, 0.7534], ["O", 0.4848, 0.3539, 0.6814], ["Y", 0.3257, 0.2936, 0.6495], ["Mg", 0.9026, 0.5326, 0.7027], ["O", 0.2015, 0.7878, 0.902], ["Y", 0.9805, 0.8224, 0.6555], ["O", 0.1137, 0.6182, 0.7921], ["Mg", 0.6007, 0.2563, 0.707], ["Y", 0.6841, 0.4952, 0.655], ["Y", 0.0695, 0.7664, 0.8116], ["Mg", 0.6716, 0.137, 0.8815], ["O", 0.0449, 0.2077, 0.6931], ["O", 0.219, 0.1475, 0.7381], ["O", 0.9077, 0.6548, 0.8445], ["Y", 0.3239, 0.9696, 0.9303], ["O", 0.5121, 0.4606, 0.7577], ["Y", 0.7046, 0.6668, 0.9293], ["O", 0.4976, 0.616, 0.8079], ["O", 0.1867, 0.2802, 0.7968], ["O", 0.1511, 0.8398, 0.9605], ["Y", 0.731, 0.8557, 0.7046], ["Mg", 0.974, 0.3171, 0.943], ["Y", 0.4243, 0.3683, 0.8015], ["O", 0.3133, 0.1159, 0.9025], ["O", 0.874, 0.7115, 0.7866], ["Y", 0.4514, 0.9108, 0.7167], ["O", 0.949, 0.3244, 0.7446], ["O", 0.2268, 0.4899, 0.853], ["Y", 0.5382, 0.512, 0.7126], ["O", 0.4937, 0.7217, 0.7158], ["O", 0.6645, 0.8171, 0.9607], ["O", 0.7409, 0.9309, 0.6591], ["O", 0.1146, 0.9525, 0.7854], ["O", 0.3749, 0.1735, 0.6235], ["Mg", 0.9595, 0.3168, 0.7038], ["Y", 0.0264, 0.6394, 0.9354], ["Y", 0.9798, 0.1263, 0.6503], ["O", 0.1835, 0.0715, 0.6662], ["O", 0.8521, 0.1593, 0.8983], ["O", 0.6715, 0.2813, 0.8598], ["Y", 0.6718, 0.0895, 0.6629]]}, "definitions": "The barrier for holes is the channel's valence edge less the insulator's, and that for electrons is the insulator's conduction edge less the channel's. By our own rule, the glass's valence edge passes over one filled level for every 20 anions, which in oxides usually puts it 0.2 to 0.7 eV under the highest, and with nitrogen can put it further. Its conduction edge passes over up to as many empty levels that are spread over fewer than ten atoms.", "run_times": ["r²SCAN and HSE06 on the channel's crystal (4 atoms): 11 s on 16 vCPUs (Intel Xeon).", "melt, quench and vibrations of the glass with PET-MAD, 6 runs (108 atoms): 1,664 to 1,764 s each on 4 vCPUs (AMD EPYC).", "r²SCAN relaxation of the glass in the DFT code, 6 runs (108 atoms): 193 to 602 s each on 16 vCPUs (AMD EPYC, Intel Xeon).", "levels of the glass in the DFT code, once with HSE06 and twice with dielectric-dependent PBE0, 6 runs (108 atoms): 225 to 496 s each on 16 vCPUs (AMD EPYC, Intel Xeon).", "melt and quench of the insulator on the channel with PET-MAD, 10 runs (285 atoms): 675 to 1,600 s each on 16 vCPUs (AMD EPYC, Intel Xeon).", "r²SCAN relaxation of the stack in the DFT code, 10 runs (375 atoms): 264 to 811 s each on 16 vCPUs (AMD EPYC, Intel Xeon)."]}